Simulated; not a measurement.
{"title": "the first reaction of I• near the Ge–Ge dimer bond of (*Ge)₂(*GeH)GeI, on Ge(100)-(2×1), with one H on each dimer atom", "sort": "an etchant's first reaction at a bond", "process": "chemical etching, by neutral molecules or atoms in a vacuum, with no ions, light or solvent", "equation": "the surface + I(g) → I (on its neighbour Ge52), with the surface's Ge49–Ge52 (the named bond) parted, and Ge49–H75 formed", "notation": "A star marks an atom that is bound to the rest of the solid, a dot a dangling bond, and (g) one molecule or atom in the gas.", "surface": "Ge(100)-(2×1), with one H on each dimer atom. On the reacting Ge atom, I took the place of H.", "molecules": ["I, iodine atom"], "method": {"slab": "The slab was cut from the bulk crystal, with 7 atomic layers and an H-capped back. The lowest 2 layers and their H are held. For this record DFT relaxed all but the 32 held atoms of the slab's 80 (Ge₅₆H₂₃I), in a periodic cell of 11.31 by 11.31 Å at 90° (1.28 nm²) that is 25 Å high.", "dft": "Plane-wave PAW DFT, with a cutoff of 510 eV (around which the plane waves fade out), a 2×2 mesh of k-points shifted from Γ by 0.5 and 0.5 of a step, Gaussian smearing of 0.01 eV and a dipole correction. Each gas is one molecule in a box, at the same cutoff. Structures were converged on r²SCAN+rVV10's own forces, to 0.03 eV/Å unless a doubt says otherwise, by our optimiser, in which a learned potential only chooses the next point. Each energy is then a single point with a search for lower electronic states, magnetic ones included. The values in HSE06-D3(BJ), rev-vdW-DF2 and RPBE are such single points on r²SCAN+rVV10's structures, and not those methods' own minima or saddles. RPBE has no dispersion term, so can put a state that dispersion binds, as it does a large adsorbed molecule, far too high.", "search": "Paths were searched with the potential PET-MAD (PET-MAD-S 1.6, learned from r²SCAN without spin), with D3(BJ) added. From 2 choices of reacting atoms it relaxed 99 poses with the bonds half made, tried to climb from 8 of them to saddles, and drove the bonds from 10 other starts, and found 13 paths, repeats included. The choices were of these sorts: at the reacting atom; at its neighbour. 3 of the lowest paths were then tried in DFT. The record gives one that runs downhill from the gas if there is one, and otherwise the lowest, preferring those without side reactions. Each saddle has a negative curvature in DFT, and was followed down on both sides. A lower path, or another reaction altogether, may exist. Any barrier between the gas and the path's start wasn't searched for in DFT. Beside those counts, a second search from 25 new starts, with another learned potential, offered DFT two further paths. The path that is given came from it. Paths that begin after some other reaction were refused.", "clusters": "A value “on a cluster” is the slab's in HSE06-D3(BJ), plus the named method's less HSE06-D3(BJ)'s on H17Ge12I2, which is cut from each structure around the reacting atoms, with H on its 14 cut bonds. A gas is its own cluster. Those runs are the DFT code's, all-electron and scalar-relativistic, with the functionals in x2c-TZVPPall with added diffuse functions, and with no counterpoise correction. Whatever the cluster leaves out, such as most of a molecule's binding by dispersion, stays the hybrid's. As a test of the cut, the change from r²SCAN+rVV10 to HSE06-D3(BJ) in the reaction energy differs by 0.09 eV between cluster and slab, or 7% of that value.", "zero_point_terms": "They are harmonic, from the vibrations of 6 atoms at and around the reacting bonds, with all the others held.", "warnings": "The optimiser's points go through the program's interface for dynamics, which can warn of a trajectory's energy whenever the search jumps to an unrelated structure. A real change of electronic state at a given structure shows against its single point, and is then listed as a doubt."}, "known_errors": ["For five abstractions of H from silanes and germane by H or Br atoms in the gas, whose measured activation energies are 0.03 to 0.22 eV, r²SCAN+rVV10 and HSE06-D3(BJ) gave no barrier, and CCSD(T) on r²SCAN+rVV10's paths was 67% too low, so all missed our mark. The highest step of one atom's removal didn't predict the measured activation energies of eight whole etches of Si and SiO₂, and missed our mark. Three of those, all by halogens or their atoms, had a stage for which no path to a stable product was found, and the other five were off by 0.8 eV on average (about 80%).", "In a random 44 steps with a whole barrier, a harder search from another seed moved that by a mean 0.04 eV (3%), and lowered no highest saddle by over 0.05 eV, but in two it found only a barrier 0.3 or 0.5 eV (5 or 48%) higher. Of eight with a partial or stray path, it lowered one by 1.05 eV (75% of those barriers' mean). Of 11 with no barrier, it gave a saddle in one. ", "Energies are electronic ones, extrapolated to no smearing, with no zero-point, thermal or entropy terms and no spin–orbit coupling. They hold for this slab and coverage, and the slab's size wasn't varied for this case.", "Only this bond was searched, so the etchant may react more easily at another. "], "doubts": ["Semilocal DFT spreads an unpaired electron too widely, which usually lowers a radical's barriers, and can remove them.", "Spin–orbit coupling is left out. It lowers a free halogen atom more than a bound one, so energies from the gas are too low, slightly for Cl and most for I.", "Some of these results are doubtful; see the notes after them."], "reacting_bonds": {"mechanism_searched": "A search for the cleavage of just this bond found no path from the whole etchant and surface. So this one asked only for the radical's binding to either of its atoms, and the equation tells what followed.", "how_the_search_began": "at its neighbour", "bonds_to_form": ["Ge52–I81"]}, "outcome": "One saddle was found on the path.", "values": [{"quantity": "barrier", "definition": "The energy of the saddle less that of the path's start.", "eV": {"r²SCAN+rVV10": 0.11, "HSE06-D3(BJ)": 0.01, "rev-vdW-DF2": 0.21, "RPBE": 0.22, "ωB97M-V on a cluster": null}, "agreement": "The slab's 3 methods with dispersion span 0.20 eV, or 182% of r²SCAN+rVV10's value.", "zero_point_term_to_add_eV": {"r²SCAN+rVV10": -0.01}}, {"quantity": "saddle's energy from the gas", "definition": "The energy of the saddle less that of the reactants apart. It's negative where the saddle lies below the gas's level.", "eV": {"r²SCAN+rVV10": -0.73, "HSE06-D3(BJ)": -0.79, "rev-vdW-DF2": -0.87, "RPBE": -0.19, "ωB97M-V on a cluster": -0.44}, "agreement": "The slab's 3 methods with dispersion agree on the sign, and span 0.14 eV, or 19% of r²SCAN+rVV10's value. RPBE, without dispersion, has the same sign as r²SCAN+rVV10.", "zero_point_term_to_add_eV": {"r²SCAN+rVV10": -0.01}}, {"quantity": "reverse barrier", "definition": "The energy of the saddle less that of the path's end.", "eV": {"r²SCAN+rVV10": 0.43, "HSE06-D3(BJ)": 0.42, "rev-vdW-DF2": 0.39, "RPBE": 0.51, "ωB97M-V on a cluster": 0.38}, "agreement": "The slab's 3 methods with dispersion span 0.04 eV, or 9% of r²SCAN+rVV10's value.", "zero_point_term_to_add_eV": {"r²SCAN+rVV10": 0.05}}, {"quantity": "adsorption energy", "definition": "The energy of the path's start less that of the reactants apart. It's negative where the gas binds, before it reacts. Only places near the reacting sites were searched. Here the adsorbed radical has already lost most of its spin, and so is chemically bound.", "eV": {"r²SCAN+rVV10": -0.84, "HSE06-D3(BJ)": -0.79, "rev-vdW-DF2": -1.07, "RPBE": -0.42, "ωB97M-V on a cluster": null}, "agreement": "The slab's 3 methods with dispersion agree on the sign, and span 0.28 eV, or 33% of r²SCAN+rVV10's value. RPBE, without dispersion, has the same sign as r²SCAN+rVV10.", "zero_point_term_to_add_eV": {"r²SCAN+rVV10": 0.01}}, {"quantity": "reaction energy", "definition": "The energy of the path's end less that of the reactants apart. It's negative where the step releases energy. The product is the minimum in which this path ends, and may not be the lowest.", "eV": {"r²SCAN+rVV10": -1.16, "HSE06-D3(BJ)": -1.21, "rev-vdW-DF2": -1.26, "RPBE": -0.71, "ωB97M-V on a cluster": -0.82}, "agreement": "The slab's 3 methods with dispersion agree on the sign, and span 0.10 eV, or 9% of r²SCAN+rVV10's value. RPBE, without dispersion, has the same sign as r²SCAN+rVV10.", "zero_point_term_to_add_eV": {"r²SCAN+rVV10": -0.05}}], "rate_constants": {"about": "log₁₀ of rates in s⁻¹ over one saddle at one site, by harmonic transition-state theory. Each takes its method's energies, and r²SCAN+rVV10's quantum vibrations of the atoms that the zero-point terms cover, with those under 50 cm⁻¹ raised to that. The spread is that of the methods with dispersion. It isn't the whole error, since tunnelling, other paths, anharmonic motion and the other atoms' entropy are left out. None is given where a barrier is too low for the theory, or from a molecule that the method binds by under 3kT. They haven't been checked against measurements, and aren't rates of growth or etching.", "tables": [{"of": "From the path's start over the saddle. The molecule can desorb instead, so this doesn't rank gases by how readily they react.", "rates": [{"celsius": 25, "log10_per_second": {"r²SCAN+rVV10": 10.7, "HSE06-D3(BJ)": null, "rev-vdW-DF2": 9.1, "RPBE": 8.8}}, {"celsius": 250, "log10_per_second": {"r²SCAN+rVV10": 11.5, "HSE06-D3(BJ)": null, "rev-vdW-DF2": 10.6, "RPBE": 10.4}}, {"celsius": 600, "log10_per_second": {"r²SCAN+rVV10": 11.9, "HSE06-D3(BJ)": null, "rev-vdW-DF2": 11.3, "RPBE": 11.3}}]}, {"of": "Backwards from the path's end over the saddle.", "rates": [{"celsius": 25, "log10_per_second": {"r²SCAN+rVV10": 4.6, "HSE06-D3(BJ)": 4.6, "rev-vdW-DF2": 5.1, "RPBE": 3.2, "ωB97M-V on a cluster": 5.3}, "spread_in_decades": 0.7}, {"celsius": 250, "log10_per_second": {"r²SCAN+rVV10": 8.1, "HSE06-D3(BJ)": 8.1, "rev-vdW-DF2": 8.4, "RPBE": 7.3, "ωB97M-V on a cluster": 8.5}, "spread_in_decades": 0.4}, {"celsius": 600, "log10_per_second": {"r²SCAN+rVV10": 9.9, "HSE06-D3(BJ)": 10.0, "rev-vdW-DF2": 10.1, "RPBE": 9.5, "ωB97M-V on a cluster": 10.2}, "spread_in_decades": 0.3}]}]}, "notes": ["In the potential, 2 of the 13 paths that were found reached the product with no saddle.", "HSE06-D3(BJ)'s values, and those on a cluster that build on them, are less sure, since the program warned of the path's start (gap may close).", "ωB97M-V on a cluster gave no energy for the path's start. A closed shell or a doublet on the cluster can't stand for the slab's spin."], "states": {"about": "All of these are r²SCAN+rVV10's, unless a key names another method. An atom's number is its place in the cell, and a bonded neighbour is any atom within about 1.3 times the sum of the covalent radii, which at a saddle can be a mere contact. Energies count from the surface before the step, with any arriving gas far away. An imaginary wavenumber is from DFT's curvature along a direction that the optimiser's model gave, so its size is a lower limit. Stiff vibrations are the harmonic ones above 1300 cm⁻¹, of the atoms around the reacting bonds alone. Bader's charges are left out where their basins were doubtful, and on a slab with covalent bonds between like atoms, where their signs can mislead. Löwdin's are on another scale, and are too positive by the electrons that their orbitals miss, as their mean shows. Atoms' moments are Hirshfeld's. A slab's gap and edges are those of the whole thin slab at its k-points, surface states and underside included, so they aren't the material's own. Those points omit Γ, so they can overstate even the slab's gap, and serve only to compare states. The dipole is the whole cell's, and is positive where its positive end is on top.", "in_order": [{"state": "the surface before the step", "is": "a minimum", "stiff_vibrations_per_cm": [2063], "bonded_neighbours_Å": {"Ge52": "H75 1.54, Ge44 2.45, Ge45 2.45, Ge49 2.51"}, "loewdin_charges_e": {"Ge52": 0.1, "mean of all atoms": 0.03}, "gap_eV": {"r²SCAN+rVV10": 1.4, "HSE06-D3(BJ)": 1.79}, "band_edges_from_the_vacuum_eV": {"r²SCAN+rVV10": {"highest_filled": -5.2, "lowest_empty": -3.8}, "HSE06-D3(BJ)": {"highest_filled": -5.39, "lowest_empty": -3.59}}, "dipole_e_Å": -0.2}, {"state": "the arriving gas", "is": "an atom of I", "bonded_neighbours_Å": {"I81": "none"}, "loewdin_charges_e": {"I81": 0.01, "mean of all atoms": 0.01}, "moments_muB": {"molecule": 1.0, "I81": 1.0}}, {"state": "the path's start", "is": "a minimum", "energy_eV": -0.84, "lengths_Å": {"Ge52–I81": 3.65}, "stiff_vibrations_per_cm": [2100], "bonded_neighbours_Å": {"Ge52": "H75 1.53, Ge45 2.46, Ge44 2.46, Ge49 2.50", "I81": "Ge44 3.15"}, "loewdin_charges_e": {"Ge52": 0.13, "I81": -0.31, "mean of all atoms": 0.03}, "moments_muB": {"cell": 1.0, "I81": 0.18}, "gap_eV": {"r²SCAN+rVV10": 0.05, "HSE06-D3(BJ)": 0.11}, "dipole_e_Å": -0.54, "other_bonds_since_the_reactants": "Ge44–I81 formed"}, {"state": "the saddle", "is": "a saddle", "energy_eV": -0.73, "lengths_Å": {"Ge52–I81": 2.93}, "imaginary_wavenumber_per_cm": 37, "stiff_vibrations_per_cm": [2039], "bonded_neighbours_Å": {"Ge52": "H75 1.54, Ge45 2.46, Ge44 2.53, Ge49 2.63, I81 2.93", "I81": "Ge52 2.93"}, "loewdin_charges_e": {"Ge52": 0.12, "I81": -0.22, "mean of all atoms": 0.03}, "moments_muB": {"cell": 1.0, "I81": 0.29, "Ge49": 0.13}, "gap_eV": {"r²SCAN+rVV10": 0.23, "HSE06-D3(BJ)": 0.48}, "dipole_e_Å": -0.41}, {"state": "the path's end", "is": "a minimum", "energy_eV": -1.16, "lengths_Å": {"Ge52–I81": 2.55}, "bonded_neighbours_Å": {"Ge52": "H75 1.72, Ge45 2.44, Ge44 2.44, I81 2.55", "I81": "Ge52 2.55"}, "loewdin_charges_e": {"Ge52": 0.18, "I81": -0.11, "mean of all atoms": 0.03}, "moments_muB": {"cell": 1.0, "Ge49": 0.23, "Ge52": 0.18}, "gap_eV": {"r²SCAN+rVV10": 0.38, "HSE06-D3(BJ)": 0.66}, "dipole_e_Å": -0.3, "other_bonds_since_the_reactants": "Ge49–H75 formed, and Ge49–Ge52 parted"}]}, "structures": {"about": "Positions in Å of the reacting groups and the atoms that hold them, with the vacuum along +z. The minima and saddles are r²SCAN+rVV10's. The slab is periodic in its plane, so two bonded atoms may be printed a cell apart.", "the path's start": "Ge44 7.03 1.45 14.22; Ge45 9.81 4.32 14.00; Ge49 6.16 5.18 15.19; Ge52 7.94 3.44 15.34; H75 8.30 3.26 16.82; I81 8.45 0.08 16.66", "the saddle": "Ge44 6.94 1.50 14.05; Ge45 9.83 4.32 14.02; Ge49 6.10 5.16 15.13; Ge52 8.01 3.38 15.37; H75 8.12 3.77 16.86; I81 8.95 0.92 16.67", "the path's end": "Ge44 6.99 1.42 13.99; Ge45 9.89 4.32 13.99; Ge49 5.87 5.44 15.35; Ge52 8.28 3.03 15.31; H75 7.12 4.20 15.79; I81 9.31 2.00 17.40"}, "notes_on_the_results": {"doubts": ["By the path's end, Ge49–Ge52 parted too. The search didn't ask for that, and the energies include it.", "One of the potential's lowest adsorbed complexes reacted as DFT relaxed it, by this step or another, so there may be a way with no barrier.", "The program warned of the electronic state or energy of the path's end (changed spin)."]}, "run_times": ["r²SCAN+rVV10 relaxation, with the learned potential PET-MAD choosing the steps, 10 runs (80 to 81 atoms): 44 to 1,900 s each on 16 vCPUs (AMD EPYC, Intel Xeon, Intel Xeon Platinum 8488C).", "r²SCAN+rVV10 single point, with a search for lower electronic states, 13 runs (80 to 81 atoms): 144 to 639 s each on 16 vCPUs (AMD EPYC, AMD EPYC 9755, Intel Xeon, Intel Xeon 6975P-C).", "search for the step's paths with the learned potential PET-MAD and D3(BJ), 2 runs (81 atoms): 415 to 1,979 s each on 16 vCPUs (AMD EPYC).", "starts for a second search with the learned potential PET-MAD and D3(BJ), 2 runs (81 atoms): 81 to 133 s each on 8 vCPUs (AMD EPYC, Intel Xeon).", "searches for saddles and their ends with a learned potential, and not DFT, 2 runs (81 atoms): 53 to 98 s each on one shared H100.", "single points on a second search's paths with the learned potential PET-MAD and D3(BJ), 2 runs (81 atoms): 41 to 62 s each on 4 vCPUs (AMD EPYC).", "r²SCAN+rVV10 relaxation of a molecule in the DFT code, with the learned potential PET-MAD choosing the steps (1 atoms): 49 s on 8 vCPUs (AMD EPYC).", "r²SCAN+rVV10 single point of a molecule in the DFT code, with a search for lower electronic states (1 atoms): 74 s on 8 vCPUs (AMD EPYC).", "r²SCAN+rVV10 search for saddles and their ends in the DFT code, with the learned potential PET-MAD choosing the steps, 2 runs (81 atoms): 2,662 to 28,494 s each on 16 vCPUs (AMD EPYC, Intel Xeon).", "search for the lowest product with the learned potential PET-MAD and D3(BJ) (81 atoms): 128 s on 16 vCPUs (Intel Xeon).", "rev-vdW-DF2 single point of a molecule in the DFT code, with a search for lower electronic states (1 atoms): 57 s on 8 vCPUs (AMD EPYC).", "RPBE single point of a molecule in the DFT code, with a search for lower electronic states (1 atoms): 26 s on 8 vCPUs (AMD EPYC).", "HSE06-D3(BJ) single point of a molecule in the DFT code, with a search for lower electronic states (1 atoms): 38 s on 8 vCPUs (AMD EPYC).", "rev-vdW-DF2 single point, with a search for lower electronic states, 5 runs (80 to 81 atoms): 116 to 286 s each on 16 vCPUs (AMD EPYC, AMD EPYC 9755, Intel Xeon 6975P-C).", "RPBE single point, with a search for lower electronic states, 5 runs (80 to 81 atoms): 57 to 309 s each on 16 vCPUs (AMD EPYC, AMD EPYC 9755, Intel Xeon, Intel Xeon 6975P-C).", "HSE06-D3(BJ) single point, with a search for lower electronic states, 5 runs (80 to 81 atoms): 22 to 32 s each on one H100.", "r²SCAN+rVV10 force constants by finite differences in the DFT code, 8 runs (80 to 81 atoms): 323 to 2,755 s each on 16 vCPUs (AMD EPYC, AMD EPYC 9755, Intel Xeon, Intel Xeon 6975P-C).", "r²SCAN+rVV10 force constants by finite differences in the DFT code (1 atoms): 93 s on 8 vCPUs (AMD EPYC).", "rev-vdW-DF2 single points on 3 structures in the DFT code, with a search for lower electronic states (81 atoms): 482 s on 16 vCPUs (AMD EPYC).", "RPBE single points on 3 structures in the DFT code, with a search for lower electronic states (81 atoms): 399 s on 16 vCPUs (AMD EPYC).", "HSE06-D3(BJ) single points on 3 structures in the DFT code, with a search for lower electronic states (81 atoms): 85 s on one H100.", "single points of a molecule or a capped cluster in HSE06-D3(BJ), ωB97M-V, r²SCAN+rVV10, in a triple-zeta basis, in the DFT code, 3 runs (30 to 31 atoms): 60 to 202 s each on 16 vCPUs (AMD EPYC).", "single points of a molecule or a capped cluster in HSE06-D3(BJ), ωB97M-V, r²SCAN+rVV10, in a triple-zeta basis, in the DFT code (1 atoms): 7 s on 8 vCPUs (AMD EPYC).", "search for open lines to the bond with the learned potential PET-MAD and D3(BJ) (81 atoms): 236 s on 16 vCPUs (Intel Xeon).", "r²SCAN+rVV10 search for a direct attack in the DFT code, with the learned potential PET-MAD choosing the steps (81 atoms): 1,852 s on 16 vCPUs (AMD EPYC).", "search for an intact product with the learned potential PET-MAD and D3(BJ) (81 atoms): 160 s on 16 vCPUs (Intel Xeon)."]}